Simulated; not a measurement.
{"series": "Knocking Hf, kicked with any ligands of its own, off bare amorphous HfO₂, along the normal, after a modification (9 in the cell, or 7.5 per nm²)", "what_changes": "the modifier, and with it the site", "about": "These values are gathered from the members' own records, and the series may have further members that aren't given here. A pair of members is compared in the methods that have both. The methods disagree on it if two put it in opposite orders, each by more than any stated margin, and it's otherwise too close to tell if one is within that margin. Signs are counted likewise. A percentage is null where the mean size is within the margin. Agreement between methods doesn't show that they're right.", "quantities": [{"quantity": "the least kick that takes it off, in eV", "methods_and_checks": ["Molecular dynamics in r²SCAN in VASP, on few k-points, with each threshold found to within 3%. Where surfaces are compared, each has one site, chosen for its few bonds to the host, and beside a foreign atom if any is. It needn't be the easiest site. A group's atoms all get the same velocity, and the threshold for a recoil of just one of them could be quite different. A sample was searched again in other functionals. Three thresholds in r²SCAN were checked against electron-beam damage. A threshold's largest part is the energy to free an atom, which was checked by 24 elements' cohesive energies, without zero-point or spin–orbit terms. In r²SCAN those are a mean of 0.36 eV (6%) off, and the differences between elements 0.51 eV (25%), of which 94% have the right sign. The three thresholds meet the marks that were set beforehand, and those differences miss theirs, of 20%. Neither check has a surface of this sort, so it's unchecked."], "members": [{"member": "O replaced by 2 Cl: HfCl₃ from atom 93, with 3 bonds to Cl", "note": "HfCl₄ leaves. Its own record lists doubts.", "r²SCAN": 4.38}, {"member": "O replaced by 2 F: HfF from atom 61, with 6 bonds to F", "note": "HfF₄ leaves. Its own record lists doubts.", "r²SCAN": 8.58}, {"member": "added HBr: HfBr₃ from atom 63, with 3 bonds to Br and O", "note": "HfBr₃(OH) leaves. Its own record lists doubts.", "r²SCAN": 3.43}, {"member": "added HCl: HfCl₂ from atom 63, with 4 bonds to Cl", "note": "HfCl₄ leaves. Its own record lists doubts.", "r²SCAN": 3.93}, {"member": "added HF: HfF₂(OH₂) from atom 82, with 4 bonds to F and O", "note": "HfF₃(OH) leaves. Its own record lists doubts.", "r²SCAN": 10.2}]}, {"quantity": "the frozen removal energy, in eV", "methods_and_checks": ["In VASP, on few k-points. The energy to take the kicked atoms far away with every atom frozen, theirs and the slab's, as single points on the r²SCAN structure. The slab and the free atoms are each neutral, and each the lowest that a few starting spins led to. The other methods start from r²SCAN's electronic states, and only rVV10 has long-range dispersion. Nothing relaxes, so it's more than a desorption energy. It can't be measured."], "members": [{"member": "O replaced by 2 Cl: HfCl₃ from atom 93, with 3 bonds to Cl", "note": "Its own record lists doubts.", "r²SCAN": 6.43, "r²SCAN+rVV10": 6.8, "PBEsol": 6.31, "RPBE": 5.25, "HSE06": 6.39}, {"member": "O replaced by 2 F: HfF from atom 61, with 6 bonds to F", "note": "Its own record lists doubts.", "r²SCAN": 22.72, "r²SCAN+rVV10": 23.01, "PBEsol": 21.75, "RPBE": 19.75, "HSE06": 23.46}, {"member": "added HBr: HfBr₃ from atom 63, with 3 bonds to Br and O", "note": "Its own record lists doubts.", "r²SCAN": 6.9, "r²SCAN+rVV10": 7.32, "PBEsol": 6.84, "RPBE": 5.59, "HSE06": 6.89}, {"member": "added HCl: HfCl₂ from atom 63, with 4 bonds to Cl", "note": "Its own record lists doubts.", "r²SCAN": 11.26, "r²SCAN+rVV10": 11.64, "PBEsol": 11.12, "RPBE": 9.6, "HSE06": 11.41}, {"member": "added HF: HfF₂(OH₂) from atom 82, with 4 bonds to F and O", "note": "Its own record lists doubts.", "r²SCAN": 15.51, "r²SCAN+rVV10": 15.84, "PBEsol": 15.1, "RPBE": 13.3, "HSE06": 15.6}], "agreement": {"margin": 0.1, "all methods": {"on_each_member's_sign": {"agree": 5, "disagree": 0}, "on_each_pair's_order": {"agree": 10, "disagree": 0}}, "r²SCAN+rVV10 against r²SCAN": {"on_each_member's_sign": {"agree": 5, "disagree": 0}, "on_each_pair's_order": {"agree": 10, "disagree": 0}, "mean_difference": 0.358, "mean_absolute_difference_as_percent_of_the_mean_size": 2.8, "mean_absolute_difference_in_changes_between_members_as_percent_of_their_mean_size": 0.8}, "PBEsol against r²SCAN": {"on_each_member's_sign": {"agree": 5, "disagree": 0}, "on_each_pair's_order": {"agree": 10, "disagree": 0}, "mean_difference": -0.34, "mean_absolute_difference_as_percent_of_the_mean_size": 2.7, "mean_absolute_difference_in_changes_between_members_as_percent_of_their_mean_size": 5.1}, "RPBE against r²SCAN": {"on_each_member's_sign": {"agree": 5, "disagree": 0}, "on_each_pair's_order": {"agree": 10, "disagree": 0}, "mean_difference": -1.87, "mean_absolute_difference_as_percent_of_the_mean_size": 14.9, "mean_absolute_difference_in_changes_between_members_as_percent_of_their_mean_size": 10.9}, "HSE06 against r²SCAN": {"on_each_member's_sign": {"agree": 5, "disagree": 0}, "on_each_pair's_order": {"agree": 10, "disagree": 0}, "mean_difference": 0.186, "mean_absolute_difference_as_percent_of_the_mean_size": 1.6, "mean_absolute_difference_in_changes_between_members_as_percent_of_their_mean_size": 4.2}}}]}